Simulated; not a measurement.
{"material": "amorphous Ca₄₀Si₃₈Al₂₂ oxide", "nominal_atomic_percent": {"Al": 8.84, "Ca": 16.06, "O": 59.84, "Si": 15.26}, "how_its_cells_were_made": "The learned potential PET-MAD-S 1.6 cooled 6 melts of about 99 atoms (starting temperature 3700 to 4200 K) at 82 to 91 K/ps, with its pressure corrected to DFT's, to 45% of their starting temperature, and then to 300 K in a few ps. VASP, in r²SCAN+rVV10 without spin, then relaxed each glass's atoms and volume at 0 K. Springs kept the hot anions from pairing. So fast a quench leaves more disorder than a real glass has, and the composition may really crystallise or unmix.", "cell": "Number 6 of 6. One cell's values scatter about the glass's.", "atoms_in_the_cell": {"Al": 8, "Ca": 16, "O": 58, "Si": 15}, "structure": {"method": "A learned potential's quench, last relaxed in r²SCAN+rVV10 by our DFT code.", "cubic_cell_side_angstrom": 10.944, "positions_angstrom": {"Al": [[9.24, 6.6, 4.39], [6.52, 9.73, 2.47], [2.47, 2.78, 10.21], [2.64, 10.66, 6.2], [5.27, 6.67, 8.05], [9.82, 0.11, 9.92], [4.17, 3.72, 8.14], [1.17, 7.56, 3.68]], "Ca": [[10.63, 8.45, 6.7], [1.94, 4.4, 1.86], [7.73, 3.89, 1.64], [1.54, 5.77, 8.59], [2.34, 2.8, 5.26], [5.53, 10.68, 6.7], [6.17, 9.25, 10.16], [9.26, 5.98, 10.13], [6.25, 7.37, 4.91], [10.21, 2.04, 2.45], [4.91, 2.02, 1.06], [10.14, 9.43, 2.16], [2.17, 10.41, 0.76], [3.72, 8.08, 2.42], [4.82, 5.41, 0.11], [10.35, 3.31, 7.33]], "O": [[5.06, 10.62, 8.88], [3.45, 0.56, 2.2], [10.81, 7.47, 9.27], [3.12, 1.1, 10.18], [8.11, 2.29, 3.23], [7.96, 9.83, 3.47], [6.28, 8.1, 1.86], [9.68, 3.75, 0.65], [10.14, 1.84, 9.48], [3.44, 3.61, 3.48], [3.53, 0.63, 4.93], [4.9, 5.15, 8.78], [3.06, 0.77, 7.51], [3.86, 5.9, 2.18], [2.75, 7.69, 4.55], [7.01, 9.24, 5.88], [0.72, 3.32, 3.53], [4.28, 3.87, 6.37], [7.06, 2.18, 0.27], [1.81, 7.42, 7.01], [7.9, 6.68, 3.24], [10.55, 9.99, 8.54], [5.61, 3.99, 2.02], [1.01, 2.62, 0.26], [0.0, 9.88, 10.91], [6.57, 10.72, 1.05], [4.92, 2.23, 8.62], [3.9, 8.93, 0.36], [10.48, 7.84, 4.32], [6.59, 5.34, 6.46], [8.87, 5.11, 7.94], [4.59, 7.87, 9.13], [0.14, 1.64, 5.89], [1.46, 8.6, 2.31], [9.69, 4.93, 4.39], [8.54, 6.95, 5.99], [7.02, 7.07, 8.2], [7.24, 5.92, 0.64], [10.81, 0.22, 3.56], [1.06, 10.13, 5.74], [1.04, 5.82, 3.46], [5.06, 9.82, 3.5], [10.91, 4.35, 9.42], [4.49, 6.94, 6.48], [3.68, 9.3, 6.39], [3.51, 3.63, 0.33], [7.26, 0.73, 5.28], [8.86, 7.9, 1.02], [5.6, 1.38, 3.38], [2.73, 6.58, 10.41], [2.49, 3.57, 8.64], [9.48, 10.33, 5.67], [5.3, 5.3, 4.31], [6.48, 3.1, 5.19], [9.24, 0.61, 0.88], [2.03, 9.02, 9.55], [0.87, 4.49, 5.92], [8.01, 10.83, 9.83]], "Si": [[0.38, 8.97, 9.57], [7.98, 10.21, 5.06], [4.02, 0.89, 8.82], [4.3, 0.36, 3.52], [0.34, 4.65, 4.39], [10.86, 0.23, 5.16], [7.62, 7.13, 1.66], [7.87, 6.08, 7.21], [10.59, 3.12, 10.42], [3.27, 8.05, 10.09], [5.6, 4.36, 5.61], [4.53, 4.67, 2.99], [6.93, 1.92, 4.2], [7.71, 0.73, 0.29], [3.11, 7.78, 6.14]]}}, "density": {"method": "The volume that VASP's r²SCAN+rVV10 gave after the learned potential's quench.", "known_error": "It was 4% from the measured density (root mean square) in 45 oxide glasses and dense films.", "g_per_cm3": 2.79}, "thermal_conductivity": {"method": "Calculated by the harmonic theory of Allen and Feldman, in r²SCAN+rVV10 without spin, by our plane-wave PAW DFT code. That relaxed the cell's atoms again at its volume, to 0.003 eV/Å, and found its force constants by perturbation theory, at 500 eV and Γ. They were interpolated to 4×4×4 wavevectors, with the long-ranged forces of the Born charges. A mode's diffusivity sums its couplings to the others by the heat flux, and we gave that sum's delta function a Gaussian's standard deviation of 1.3 meV, which is four spacings of the lower half of the modes. The modes have Bose–Einstein statistics, and the structure is frozen at every temperature. Anharmonicity, the long free paths of sound waves, any electrons' heat and a film's interfaces are left out.", "known_error": "It usually reads low, and it failed its check on films. For about 55 bulk oxide glasses at room temperature, it gave a median 0.8 of the measured value, and 0.65 to 1.1 for eight in ten. About a quarter of those were measured as diffusivities, which we multiplied by our own heat capacities. For 19 oxide and nitride films the median was 0.8 too, but that range was 0.5 to 1.6, and it predicted the changes between one laboratory's films no better than assuming none. In–Zn and In–Ga–Zn oxides read 0.45 to 0.75, and no oxide of Hf or Zr could be checked. Other temperatures are nearly unchecked, and the cold values can be much lower still, as Si₃N₄'s was at 100 K.", "cautions": ["Some of these results are doubtful; see the notes after them."], "at_300_k_w_per_m_k": 0.896, "along_x_y_and_z_at_300_k_w_per_m_k": [0.932, 0.918, 0.839], "by_temperature_w_per_m_k": {"100 K": 0.489, "150 K": 0.661, "200 K": 0.77, "250 K": 0.844, "300 K": 0.896, "400 K": 0.965, "500 K": 1.01, "600 K": 1.03}, "notes_on_the_results": {"cautions": ["In this cell, some interpolated modes away from Γ are imaginary, and are left out."]}}, "dielectric_response": {"method": "Perturbation theory in r²SCAN+rVV10 by our DFT code, on a shifted 2×2×2 mesh, with the ions' part from the harmonic modes at Γ. One soft mode can dominate that part in a cell.", "known_error": "These weren't themselves checked against measurements. In 356 oxide cells both constants were a median 2% above those of a method in VASP, whose static constant erred by about 25% against measured oxides. That one was 1.6 to 1.8 times too high for five of nine films with much La or Zr, and only 0.4 to 0.6 of the four highest measured constants, those of Nb₂O₅, SrTa₂O₆, LaLuO₃ and a bismuth borate.", "electronic_dielectric_constant": 2.66, "static_dielectric_constant": 13.3, "mean_born_charges_e": {"Al": 2.6, "Ca": 2.36, "O": -1.78, "Si": 2.99}}, "run_times": ["r²SCAN+rVV10 relaxation, perturbation theory with a field and Allen–Feldman sums in our DFT code (97 atoms): 475 s on 16 vCPUs (AMD EPYC)."]}